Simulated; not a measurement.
{"material": "amorphous Ti₈₅Te₁₅ oxide", "nominal_atomic_percent": {"O": 66.67, "Te": 5.0, "Ti": 28.33}, "how_its_cells_were_made": "The learned potential PET-MAD-S 1.6 cooled 6 melts of about 99 atoms (starting temperature 2900 to 3100 K) at 63 to 67 K/ps, with its pressure corrected to DFT's, to 45% of their starting temperature, and then to 300 K in a few ps. VASP, in r²SCAN+rVV10 without spin, then relaxed each glass's atoms and volume at 0 K. Springs kept the hot anions from pairing. So fast a quench leaves more disorder than a real glass has, and the composition may really crystallise or unmix.", "cell": "Number 5 of 6. One cell's values scatter about the glass's.", "atoms_in_the_cell": {"O": 66, "Te": 5, "Ti": 28}, "structure": {"method": "A learned potential's quench, last relaxed in r²SCAN+rVV10 by our DFT code.", "cubic_cell_side_angstrom": 10.659, "positions_angstrom": {"O": [[0.58, 5.67, 10.04], [5.17, 6.35, 6.29], [3.45, 9.76, 5.6], [10.22, 4.36, 7.37], [3.71, 2.99, 1.92], [1.89, 9.31, 8.64], [2.91, 5.05, 5.27], [9.38, 2.0, 6.6], [3.92, 7.53, 4.44], [7.13, 2.36, 3.32], [10.23, 0.89, 4.61], [0.91, 6.3, 7.22], [0.67, 10.62, 0.64], [2.86, 2.37, 10.01], [8.79, 6.43, 6.72], [7.71, 2.71, 8.54], [8.53, 3.94, 4.52], [4.12, 2.68, 7.17], [6.6, 9.54, 10.38], [3.4, 2.07, 4.46], [2.68, 7.87, 0.01], [7.76, 0.28, 4.35], [8.18, 7.7, 1.46], [0.13, 5.25, 4.76], [1.99, 4.08, 8.33], [5.63, 4.27, 4.58], [9.57, 7.67, 4.29], [5.5, 1.59, 9.4], [5.28, 7.7, 0.81], [6.15, 8.88, 5.64], [7.32, 10.35, 7.96], [5.17, 0.89, 1.45], [7.51, 6.17, 4.03], [6.5, 9.72, 2.34], [3.07, 7.57, 7.33], [1.25, 8.04, 5.19], [10.4, 3.06, 10.13], [1.63, 1.42, 2.64], [8.69, 9.47, 6.14], [6.67, 5.86, 0.05], [1.08, 3.77, 1.4], [7.85, 3.21, 0.5], [5.93, 4.35, 8.13], [1.77, 7.1, 2.51], [9.66, 1.88, 2.04], [4.55, 6.56, 9.22], [0.53, 1.84, 8.17], [8.72, 4.97, 9.24], [1.1, 9.75, 3.48], [4.99, 8.91, 8.03], [0.45, 9.94, 6.45], [9.63, 10.25, 9.17], [5.34, 0.48, 4.59], [0.05, 8.04, 0.32], [4.69, 5.67, 2.53], [5.31, 0.56, 7.11], [3.59, 9.3, 2.37], [10.4, 8.03, 8.23], [7.01, 1.97, 6.08], [8.03, 7.72, 9.02], [1.19, 2.92, 5.77], [9.39, 9.73, 2.84], [4.11, 9.97, 10.12], [5.27, 3.92, 0.1], [2.35, 0.92, 6.89], [2.94, 5.31, 0.35]], "Te": [[7.93, 8.54, 3.14], [2.33, 3.03, 3.19], [7.01, 4.38, 3.32], [9.69, 3.54, 1.18], [4.35, 5.39, 7.74]], "Ti": [[2.43, 8.4, 3.54], [1.39, 6.89, 0.69], [7.15, 4.2, 9.83], [1.16, 4.72, 6.1], [10.45, 9.35, 4.79], [4.77, 5.8, 0.74], [0.48, 1.25, 6.31], [3.88, 1.0, 5.83], [9.11, 6.0, 5.01], [1.66, 4.2, 10.29], [0.16, 0.39, 2.29], [7.12, 7.71, 10.62], [4.47, 2.3, 0.37], [5.7, 10.39, 9.0], [8.77, 9.14, 7.99], [8.54, 1.96, 4.88], [3.5, 8.4, 9.09], [6.04, 2.36, 7.62], [4.48, 8.39, 6.12], [4.88, 9.54, 1.17], [9.84, 6.12, 8.21], [2.48, 2.34, 8.17], [1.3, 8.18, 7.05], [0.42, 9.46, 9.9], [4.37, 5.71, 4.51], [6.91, 10.46, 6.02], [9.58, 2.96, 8.32], [6.21, 0.78, 3.12]]}}, "density": {"method": "The volume that VASP's r²SCAN+rVV10 gave after the learned potential's quench.", "known_error": "It was 4% from the measured density (root mean square) in 45 oxide glasses and dense films.", "g_per_cm3": 4.16}, "thermal_conductivity": {"method": "Calculated by the harmonic theory of Allen and Feldman, in r²SCAN+rVV10 without spin, by our plane-wave PAW DFT code. That relaxed the cell's atoms again at its volume, to 0.003 eV/Å, and found its force constants by perturbation theory, at 500 eV and Γ. They were interpolated to 4×4×4 wavevectors, with the long-ranged forces of the Born charges. A mode's diffusivity sums its couplings to the others by the heat flux, and we gave that sum's delta function a Gaussian's standard deviation of 1.2 meV, which is four spacings of the lower half of the modes. The modes have Bose–Einstein statistics, and the structure is frozen at every temperature. Anharmonicity, the long free paths of sound waves, any electrons' heat and a film's interfaces are left out.", "known_error": "It usually reads low, and it failed its check on films. For about 55 bulk oxide glasses at room temperature, it gave a median 0.8 of the measured value, and 0.65 to 1.1 for eight in ten. About a quarter of those were measured as diffusivities, which we multiplied by our own heat capacities. For 19 oxide and nitride films the median was 0.8 too, but that range was 0.5 to 1.6, and it predicted the changes between one laboratory's films no better than assuming none. In–Zn and In–Ga–Zn oxides read 0.45 to 0.75, and no oxide of Hf or Zr could be checked. Other temperatures are nearly unchecked, and the cold values can be much lower still, as Si₃N₄'s was at 100 K.", "at_300_k_w_per_m_k": 1.02, "along_x_y_and_z_at_300_k_w_per_m_k": [1.08, 0.979, 0.988], "by_temperature_w_per_m_k": {"100 K": 0.458, "150 K": 0.669, "200 K": 0.825, "250 K": 0.936, "300 K": 1.02, "400 K": 1.12, "500 K": 1.17, "600 K": 1.21}}, "dielectric_response": {"method": "Perturbation theory in r²SCAN+rVV10 by our DFT code, on a shifted 2×2×2 mesh, with the ions' part from the harmonic modes at Γ. One soft mode can dominate that part in a cell.", "known_error": "These weren't themselves checked against measurements. In 356 oxide cells both constants were a median 2% above those of a method in VASP, whose static constant erred by about 25% against measured oxides. That one was 1.6 to 1.8 times too high for five of nine films with much La or Zr, and only 0.4 to 0.6 of the four highest measured constants, those of Nb₂O₅, SrTa₂O₆, LaLuO₃ and a bismuth borate.", "electronic_dielectric_constant": 5.4, "static_dielectric_constant": 29.2, "mean_born_charges_e": {"O": -2.6, "Te": 4.87, "Ti": 5.26}}, "run_times": ["r²SCAN+rVV10 relaxation, perturbation theory with a field and Allen–Feldman sums in our DFT code (99 atoms): 662 s on 16 vCPUs (AMD EPYC)."]}